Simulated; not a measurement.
{"formula": "BaMnO2At", "space_group": "Cmcm", "property": "orbital make-up of the electronic states", "method": {"name": "r²SCAN+U+rVV10 (U = 1.7 eV on Mn), with Löwdin's projections of the states", "program": "our DFT code", "known_error": "In our tests on eleven compounds of Cr to Ni, VASP's U, which acts on other orbitals than our DFT code's, gave the d states 1 to 9 points more of the valence edge, in one made the lowest empty state another band's, and moved the d states' centre up by up to 0.4 eV and the anion's p down by up to 0.6 in the five where those were compared, while another choice of orbitals often changes a share by 10 to 60% of itself."}, "notes": ["Our DFT code projects the states on free atoms' orbitals, made orthogonal by Löwdin's method, and our own script averages over energy, so counts and shares are approximate.", "A shell's centre is the mean energy of the middle 80% of its filled states, over all its element's atoms, and its marks are the means around their 10% and 90% points. Its count includes its share of the bonds, so a formally empty shell has one too.", "What a shell has below the lowest energy that is counted, as in the 2s bands of N, O and F, is left out, so its count can be short.", "Energies are from the valence-band top, and states are counted down to −12 eV, or −17 for Ba 5p. A shell may have gaps between its marks, so its centre is a mean and needn't be a level. Weight in a distant band can pull a mark far out, and the centre too.", "The U lowers the filled states of the shell that it acts on and raises the empty ones, so these figures depend on its size.", "The shares of the highest filled and the lowest empty state are means over any states that are degenerate with them. Those within 0.3 eV can differ, since a flatter band nearby can outweigh that state.", "The rest of the states lies in shells that aren't named, such as most elements' outer s, or in no orbital, as between the atoms. Most metals' empty p shells aren't projected on, so their neighbours' counts and shares take in part of that weight.", "The empty d shell of Ba is projected on for the shares, and not for the counts.", "The d shell of Ba is wide enough to take in part of the neighbours' states, so its weight in the filled states can be too high.", "These states are calculated without spin–orbit coupling, which would split At 6p and Ba 5p.", "The remaining notes are on the crystal's structure and ground state.", "Nearly all the compounds of At from which the hull is built are copies of like elements' compounds, so a missing competing phase is likelier than usual.", "Spin–orbit coupling, left out unless a result names it, is strong in At. In our r²SCAN tests it raised four astatides' formation energies by 0.2 eV per At atom, lowered KAtF₄'s by as much, and narrowed the astatides' gaps by up to 0.9 eV.", "In our tests on oxides, the gap in r²SCAN with a U missed measured ones by 0.5 eV on average, and was about as often too wide as too narrow.", "With spin–orbit coupling a gap in r²SCAN+U+rVV10 is usually too narrow, so it needn't be nearer the real one than the gap without.", "r²SCAN+U+rVV10 can choose the wrong magnetic order, or give one to a crystal that really has none."], "caution": "The crystal's structure or ground state is in some doubt; see the notes after the results.", "values": {"filled_shells": {"Ba 5p": {"electrons_per_atom": 5.9, "centre_eV": -11.61, "lower_mark_eV": -11.8, "upper_mark_eV": -11.0}, "Mn 3d": {"electrons_per_atom": 5.0, "centre_eV": -3.73, "lower_mark_eV": -5.4, "upper_mark_eV": -1.4}, "O 2p": {"electrons_per_atom": 5.2, "centre_eV": -2.96, "lower_mark_eV": -5.0, "upper_mark_eV": -1.3}, "At 6p": {"electrons_per_atom": 5.7, "centre_eV": -1.24, "lower_mark_eV": -2.4, "upper_mark_eV": -0.3}}, "shares_within_0.3_eV_of_the_valence_band_top_percent": {"At 6p": 91, "Ba 5d": 5, "O 2p": 3, "the rest": 1}, "shares_within_0.3_eV_of_the_conduction_band_bottom_percent": {"Mn 3d": 50, "O 2p": 35, "Ba 5d": 6, "At 6p": 1, "the rest": 8}, "shares_of_the_highest_filled_state_percent": {"At 6p": 92, "O 2p": 4, "Ba 5d": 3, "the rest": 2}, "shares_of_the_lowest_empty_state_percent": {"Mn 3d": 51, "O 2p": 32, "Ba 5d": 6, "the rest": 10}}, "structure": {"cell": {"a": 6.17, "b": 14.222, "c": 5.572}, "sites": [["Ba", "4c", 0, 0.1028, 0.25], ["Mn", "4c", 0, 0.495, 0.25], ["O", "8e", 0.2911, 0, 0], ["At", "4c", 0, 0.7355, 0.25]], "relaxed_in": "r²SCAN+U+rVV10 (U = 1.7 eV on Mn)", "starting_structure": "a guess, made by putting other elements into another crystal's structure, with its cell estimated from like compounds, by learned potentials and a fit to DFT's volumes"}, "ground_state": {"method": "r²SCAN+U+rVV10", "program": "our DFT code", "energy_above_hull_meV_per_atom": 6, "magnetic_order": "antiferromagnetic"}, "notes_on_the_results": {"notes": ["The highest energy at which Ba 5p holds most of the states is −11.33 eV, and the next band begins 5.35 eV above that.", "The remaining notes are on the crystal's structure and ground state.", "The electrons with a U may settle in several states, and this is the lowest that a search found in this cell."]}, "run_times": {"this_property": ["Our DFT code, r²SCAN+U+rVV10 single point with density of states, 2 runs (10 atoms, 5×5×5 k-mesh, 10×10×10 k-mesh for the density of states, spin-polarised): 1.9 to 2.1 min each on 16 vCPUs (Intel Xeon).", "Of these, the runs added for the analysis of the shells (methods run: r²SCAN+U+rVV10) used 31 vCPU-minutes.", "Of these, the runs added for the analysis of the band edges (methods run: r²SCAN+U+rVV10) used 34 vCPU-minutes.", "A calculation may also rest on runs that weren't added for it."]}}